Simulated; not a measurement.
{"formula": "CuZnSn2As4", "space_group": "I-4", "property": "plasma frequency and Fermi velocity", "method": {"name": "r²SCAN+rVV10", "program": "The DFT code and BoltzTraP2 26.3.1", "known_error": "In our tests on 28 metals, its plasma frequencies missed the measured ones by 13% in the median and were mostly too high, most of all in the magnets Fe and FeSn, at 1.7 and 2.6 times the measured."}, "notes": ["BoltzTraP2 interpolated the bands from 150 irreducible k-points. The sums over the Fermi surface are at 300 K, without spin–orbit coupling. The plasma frequency is Drude's, unscreened. All electrons are taken to have one mean free path λ, which isn't calculated. Correlations that make electrons heavier are left out."], "values": {"plasma_frequency_eV": 3.65, "rms_fermi_velocity_1e5_m_per_s": 6.13, "resistivity_times_mean_free_path_1e-16_ohm_m2": 23.8, "lowest_plasma_frequency_eV": 3.56, "highest_plasma_frequency_eV": 3.69, "resistivity_times_mean_free_path_along_best_axis_1e-16_ohm_m2": 23.4, "resistivity_times_mean_free_path_along_worst_axis_1e-16_ohm_m2": 24.6}, "structure": {"cell": {"a": 5.771, "c": 11.628}, "sites": [["Cu", "2a", 0, 0, 0], ["Zn", "2c", 0, 0.5, 0.25], ["Sn", "2b", 0, 0, 0.5], ["Sn", "2d", 0, 0.5, 0.75], ["As", "8g", 0.2163, 0.2427, 0.1219]], "relaxed_in": "r²SCAN+rVV10", "starting_structure": "a calculated one from the Open Quantum Materials Database"}, "ground_state": {"method": "r²SCAN+rVV10", "program": "dft", "energy_above_hull_meV_per_atom": 33, "magnetic_order": "none"}, "notes_on_the_results": {"notes": ["The plasma frequency is 3.69 eV in the ab plane and 3.56 along c, with a root mean square of 3.65. On their own k-mesh, these sums have 0.33 states per eV and atom at the Fermi level.", "The resistivity times λ is 23.4 × 10⁻¹⁶ Ω m² in the ab plane and 24.6 along c, with a harmonic mean of 23.8."]}, "run_times": {"this_property": ["r²SCAN+rVV10 single point with band energies, 3 runs (8 atoms, 245 k-points): from 9 s (bands at 67 k-points) to 25 s (bands at 320 k-points) on 16 vCPUs (AMD EPYC), summing to 54 s.", "BoltzTraP2, band interpolation and Boltzmann transport, 2 runs (8 atoms, 3 bands): 5 s (67 irreducible k-points) and 5 s (150 irreducible k-points) on 4 vCPUs (AMD EPYC).", "Together these used 15 vCPU-minutes."]}}